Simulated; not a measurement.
{"formula": "CaCoAgP", "space_group": "P4/nmm", "property": "Bader charges", "method": {"name": "r²SCAN, with Bader's analysis of the density", "program": "our DFT code", "known_error": "In our tests on over 100 crystals, our DFT code's and VASP's mean charges of an element differed by 0.01 e in the median, and by about 0.3 e at most, in perchlorates, where our DFT code's match a calculation with all the electrons."}, "notes": ["A Bader charge is not an oxidation state: in a salt it's usually smaller, and in an alloy it also counts how the atoms share the space.", "Our own script averages the atoms' charges, and gives any maximum of the density on a bond between two like atoms of a non-metal or metalloid to those atoms.", "Electrons between the atoms, as in an electride, count as an atom's unless the density has a maximum there.", "The remaining notes are on the crystal's structure and ground state.", "r²SCAN puts the magnetic metals Cr, Fe and Co too low in energy beside many of their compounds, so one that has been made can seem unstable, most of all where that element is among its competing phases.", "r²SCAN can give a metal moments that are too large, or that the real one lacks, and can choose the wrong order."], "caution": "The crystal's structure or ground state is in some doubt; see the notes after the results.", "structure": {"origin_choice": 2, "cell": {"a": 3.784, "c": 10.29}, "sites": [["Ca", "2c", 0.25, 0.25, 0.2412], ["Co", "2a", 0.75, 0.25, 0], ["Ag", "2b", 0.75, 0.25, 0.5], ["P", "2c", 0.25, 0.25, 0.8884]], "relaxed_in": "r²SCAN", "starting_structure": "a calculated one from the Alexandria database"}, "values": {"mean_charges_e": {"Ca": 1.4, "Co": 0.06, "Ag": -0.45, "P": -1.01}, "mean_basin_volumes_Å3": {"Ca": 14.1, "Co": 11.7, "Ag": 25.6, "P": 22.3}}, "ground_state": {"method": "r²SCAN", "program": "our DFT code", "energy_above_hull_meV_per_atom": 79, "magnetic_order": "antiferromagnetic", "kind_of_order_is_decided_in_this_method": false}, "notes_on_the_results": {"notes": ["The remaining notes are on the crystal's structure and ground state.", "The magnetic order is undecided, since the lowest states are too close to rank with confidence."]}, "run_times": {"this_property": ["Our DFT code, r²SCAN single point with Bader charges (32 atoms, 196 k-points, spin-polarised): 1.9 min on 16 vCPUs (AMD EPYC)."]}}